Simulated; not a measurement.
{"formula": "CaTiSb(PO4)3", "space_group": "R3c", "property": "orbital make-up of the electronic states", "method": {"name": "r²SCAN, with Löwdin's projections of the states", "program": "our DFT code", "known_error": "In our tests on 61 crystals, our DFT code and VASP agreed within 0.05 eV on a centre and 1 point on a share nine times in ten, but another choice of orbitals often changes a share by 10 to 60% of itself, and typically moves a centre by 0.1 eV, or by 0.3 for an early metal's d and 0.7 for a metal's p."}, "notes": ["Our DFT code projects the states on free atoms' orbitals, made orthogonal by Löwdin's method, and our own script averages over energy, so counts and shares are approximate.", "A shell's centre is the mean energy of the middle 80% of its filled states, over all its element's atoms, and its marks are the means around their 10% and 90% points. Its count includes its share of the bonds, so a formally empty shell has one too.", "What a shell has below the lowest energy that is counted, as in the 2s bands of N, O and F, is left out, so its count can be short.", "Energies are from the valence-band top, and states are counted down to −12 eV, or −17 for Sb 5s. A shell may have gaps between its marks, so its centre is a mean and needn't be a level. Weight in a distant band can pull a mark far out, and the centre too.", "The shares of the highest filled and the lowest empty state are means over any states that are degenerate with them. Those within 0.3 eV can differ, since a flatter band nearby can outweigh that state.", "The rest of the states lies in shells that aren't named, such as most elements' outer s, or in no orbital, as between the atoms. Most metals' empty p shells aren't projected on, so their neighbours' counts and shares take in part of that weight.", "The empty d shell of Ca is projected on for the shares, and not for the counts.", "The d shell of Ca is wide enough to take in part of the neighbours' states, so its weight in the filled states can be too high.", "These states are calculated without spin–orbit coupling, which would split Sb 5p.", "The remaining notes are on the crystal's structure and ground state.", "The gap in r²SCAN is typically 20 to 30% too narrow, by our tests."], "caution": "The crystal's structure or ground state is in some doubt; see the notes after the results.", "structure": {"cell": {"a": 8.822, "c": 21.827}, "sites": [["Ca", "6a", 0, 0, -0.0032], ["Ti", "6a", 0, 0, 0.1477], ["Sb", "6a", 0, 0, 0.3552], ["P", "18b", 0.0366, 0.2895, 0.2546], ["O", "18b", 0.0608, 0.2578, 0.939], ["O", "18b", 0.031, 0.1954, 0.1933], ["O", "18b", 0.1046, 0.2113, 0.3035], ["O", "18b", 0.1837, 0.0316, 0.582]], "relaxed_in": "r²SCAN", "starting_structure": "a calculated one from the Materials Project"}, "values": {"filled_shells": {"Ti 3d": {"electrons_per_atom": 1.9, "centre_eV": -4.3, "lower_mark_eV": -7.5, "upper_mark_eV": -1.6}, "Sb 5s": {"electrons_per_atom": 1.6, "centre_eV": -5.63, "lower_mark_eV": -10.4, "upper_mark_eV": 0.0}, "Sb 5p": {"electrons_per_atom": 1.4, "centre_eV": -4.45, "lower_mark_eV": -8.0, "upper_mark_eV": -0.6}, "P 3p": {"electrons_per_atom": 1.0, "centre_eV": -5.52, "lower_mark_eV": -7.1, "upper_mark_eV": -2.8}, "O 2p": {"electrons_per_atom": 5.0, "centre_eV": -3.32, "lower_mark_eV": -7.0, "upper_mark_eV": -1.0}}, "shares_within_0.3_eV_of_the_valence_band_top_percent": {"O 2p": 66, "Sb 5s": 20, "Sb 5p": 8, "P 3p": 1, "the rest": 4}, "shares_within_0.3_eV_of_the_conduction_band_bottom_percent": {"Ti 3d": 81, "O 2p": 14, "P 3p": 1, "the rest": 3}, "shares_of_the_highest_filled_state_percent": {"O 2p": 68, "Sb 5s": 19, "Sb 5p": 7, "P 3p": 1, "the rest": 4}, "shares_of_the_lowest_empty_state_percent": {"Ti 3d": 82, "O 2p": 11, "the rest": 6}}, "ground_state": {"method": "r²SCAN", "program": "our DFT code", "energy_above_hull_meV_per_atom": 65, "magnetic_order": "none"}, "notes_on_the_results": {"notes": ["The remaining notes are on the crystal's structure and ground state.", "The crystal's relaxation moved far from the starting structure."]}, "run_times": {"this_property": ["Our DFT code, r²SCAN single point with density of states, 2 runs (36 atoms, 4×4×4 k-mesh, 8×8×8 k-mesh for the density of states): 65 s to 2.5 min each on 16 vCPUs.", "Of these, the runs added for the analysis of the shells (methods run: r²SCAN) used 40 vCPU-minutes.", "Of these, the runs added for the analysis of the band edges (methods run: r²SCAN) used 17 vCPU-minutes.", "A calculation may also rest on runs that weren't added for it."]}}